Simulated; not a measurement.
{"formula": "La6BiAs3Te2", "space_group": "C2/m", "property": "orbital make-up of the electronic states", "method": {"name": "r²SCAN+rVV10, with Löwdin's projections of the states", "program": "our DFT code", "known_error": "In our tests on 61 crystals, our DFT code and VASP agreed within 0.05 eV on a centre and 1 point on a share nine times in ten, but another choice of orbitals often changes a share by 10 to 60% of itself, and typically moves a centre by 0.1 eV, or by 0.3 for an early metal's d and 0.7 for a metal's p."}, "notes": ["Our DFT code projects the states on free atoms' orbitals, made orthogonal by Löwdin's method, and our own script averages over energy, so counts and shares are approximate.", "A shell's centre is the mean energy of the middle 80% of its filled states, over all its element's atoms, and its marks are the means around their 10% and 90% points. Its count includes its share of the bonds, so a formally empty shell has one too.", "Energies are from the Fermi level, and states are counted down to −12 eV, or −17 for La 5d, Bi 6s, Bi 6p, As 4s, As 4p, Te 5s and Te 5p. A shell may have gaps between its marks, so its centre is a mean and needn't be a level. Weight in a distant band can pull a mark far out, and the centre too.", "Densities of states are of both spins, and are converged to about 5%, except beside narrow peaks and in dips. Those at the Fermi level are averaged over about 0.1 eV, so beside a steep edge they take in its tail.", "The rest of the states lies in shells that aren't named, such as most elements' outer s, or in no orbital, as between the atoms. Most metals' empty p shells aren't projected on, so their neighbours' counts and shares take in part of that weight.", "The d shell of La is wide enough to take in part of the neighbours' states, so its weight in the filled states and at the Fermi level can be too high.", "The f shell of La is empty in the free atom, so its count is mixed in from other states, and its weight in the filled states and at the Fermi level depends much on the projection.", "These states are calculated without spin–orbit coupling, which would split Bi 6p and Te 5p."], "structure": {"cell": {"a": 19.631, "b": 4.457, "c": 9.025, "beta": 104.35}, "sites": [["La", "4i", 0.1607, 0, 0.5974], ["La", "4i", 0.1712, 0, 0.0694], ["La", "4i", 0.4951, 0, 0.2608], ["Bi", "2a", 0, 0, 0], ["As", "2c", 0, 0, 0.5], ["As", "4i", 0.3328, 0, 0.1676], ["Te", "4i", 0.3323, 0, 0.6649]], "relaxed_in": "r²SCAN+rVV10", "starting_structure": "a calculated one from the Alexandria database"}, "values": {"filled_shells": {"La 5d": {"electrons_per_atom": 2.0, "centre_eV": null, "lower_mark_eV": null, "upper_mark_eV": -0.7}, "La 4f": {"electrons_per_atom": 0.2, "centre_eV": -2.1, "lower_mark_eV": -5.0, "upper_mark_eV": -0.4}, "Bi 6s": {"electrons_per_atom": 1.6, "centre_eV": -10.58, "lower_mark_eV": -10.8, "upper_mark_eV": -10.3}, "Bi 6p": {"electrons_per_atom": 3.7, "centre_eV": -1.99, "lower_mark_eV": -3.3, "upper_mark_eV": -1.3}, "As 4s": {"electrons_per_atom": 1.5, "centre_eV": -10.51, "lower_mark_eV": -10.7, "upper_mark_eV": -10.3}, "As 4p": {"electrons_per_atom": 3.8, "centre_eV": -2.56, "lower_mark_eV": -3.4, "upper_mark_eV": -2.0}, "Te 5s": {"electrons_per_atom": 1.6, "centre_eV": -11.89, "lower_mark_eV": -12.0, "upper_mark_eV": -11.6}, "Te 5p": {"electrons_per_atom": 4.4, "centre_eV": -3.61, "lower_mark_eV": -4.3, "upper_mark_eV": -2.4}}, "states_at_the_fermi_level_per_eV_per_atom": 0.39, "mean_states_per_eV_per_atom_in_ranges_from_the_fermi_level": {"−1.5 to 0 eV": 0.18, "−0.3 to 0 eV": 0.31, "0 to 0.3 eV": 0.43, "0 to 1.5 eV": 0.82}, "shares_at_the_fermi_level_percent": {"La 5d": 76, "La 4f": 11, "As 4p": 4, "Te 5p": 3, "Bi 6p": 2, "the rest": 4}, "states_at_the_fermi_level_per_eV_per_atom_of_its_element": {"La 5d": 0.59, "La 4f": 0.083, "Bi 6s": 0.002, "Bi 6p": 0.11, "As 4s": 0.002, "As 4p": 0.061, "Te 5s": 0.002, "Te 5p": 0.067}}, "ground_state": {"method": "r²SCAN+rVV10", "program": "our DFT code", "energy_above_hull_meV_per_atom": 7, "magnetic_order": "none"}, "notes_on_the_results": {"notes": ["Part of La 5d lies far down, among the s bands, which pull its lower mark down to −8.2 eV, and can pull its centre too, which comes out at −2.86 eV, so neither is given as a value.", "Within 1.5 eV of the Fermi level the density of states, per eV and atom and averaged over about 0.1 eV, is highest (2.43) at the upper end of that range. Within 1.5 eV of the Fermi level it is lowest (0.057) at −0.90 eV."]}, "run_times": {"this_property": ["Our DFT code, r²SCAN+rVV10 single point with density of states (12 atoms, 256 k-points, 1,800-point k-mesh for the density of states): 2.0 min on 16 vCPUs (AMD EPYC)."]}}